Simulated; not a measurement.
{"formula": "Ca2YBiO6", "space_group": "R3", "property": "Raman spectrum", "method": {"name": "harmonic modes at Γ, from force constants, Born charges and Raman tensors by perturbation theory in r²SCAN, with Placzek's formula for a powder's areas at 532 nm and 300 K, off resonance", "program": "The DFT code, with our own scripts for the modes, their symmetries and their areas", "known_error": "In our tests on 40 insulators, half of 110 measured Raman lines were met within 1.4%, and nine in ten within 7%; the line of largest area was the one that is measured strongest in 8 of 10 crystals (whose spectra we took from memory), and no efficiency was set against a measured one."}, "notes": ["Strongest means of largest area. Widths aren't calculated, and a narrow line may stand taller.", "Only a few kinds of bond are examined in naming a mode's motion, so it may also stretch others.", "The vibrations are calculated without spin–orbit coupling, which can shift them with such heavy atoms.", "Stability away from Γ wasn't calculated.", "The remaining notes are on the crystal's structure and ground state.", "The gap in r²SCAN is typically 20 to 30% too narrow, by our tests."], "caution": "Some of these results are doubtful; see the notes after them.", "structure": {"cell": {"a": 5.77, "c": 14.835}, "sites": [["Ca", "3a", 0, 0, 0], ["Ca", "3a", 0, 0, 0.4981], ["Y", "3a", 0, 0, 0.2212], ["Bi", "3a", 0, 0, 0.7152], ["O", "9b", 0.0594, 0.3415, 0.7849], ["O", "9b", 0.0678, 0.7001, 0.2893]], "relaxed_in": "r²SCAN", "starting_structure": "a calculated one from the Alexandria database"}, "values": {"lines_allowed_by_symmetry": 18, "strongest_line_cm-1": 642, "strongest_line_percent_of_area": 48, "strongest_line_efficiency_1e-9_per_cm_per_sr": 600, "total_efficiency_1e-9_per_cm_per_sr": 1300, "lines": [{"frequency_cm-1": 164, "symmetry": "A", "area_percent_of_strongest": 4, "kinetic_energy_and_motion": "Ca 51%, Y 25%, Bi 21%"}, {"frequency_cm-1": 189, "symmetry": "E", "area_percent_of_strongest": 2, "kinetic_energy_and_motion": "Y 37%, Bi 29%, Ca 24%"}, {"frequency_cm-1": 203, "symmetry": "A", "area_percent_of_strongest": 1, "kinetic_energy_and_motion": "Ca 80%"}, {"frequency_cm-1": 208, "symmetry": "E", "area_percent_of_strongest": 1, "kinetic_energy_and_motion": "O 67%, Ca 29%"}, {"frequency_cm-1": 229, "symmetry": "A", "area_percent_of_strongest": 4, "kinetic_energy_and_motion": "O 46%, Y 32%, Ca 21%"}, {"frequency_cm-1": 229, "symmetry": "E", "area_percent_of_strongest": 6, "kinetic_energy_and_motion": "Ca 57%, Y 19%, O 18%"}, {"frequency_cm-1": 231, "symmetry": "E", "area_percent_of_strongest": 11, "kinetic_energy_and_motion": "O 68%, Ca 17%"}, {"frequency_cm-1": 271, "symmetry": "A", "area_percent_of_strongest": 6, "kinetic_energy_and_motion": "O 40%, Ca 26%, Bi 24%"}, {"frequency_cm-1": 278, "symmetry": "E", "area_percent_of_strongest": 5, "kinetic_energy_and_motion": "O 45%, Ca 39%"}, {"frequency_cm-1": 321, "symmetry": "A", "area_percent_of_strongest": 6, "kinetic_energy_and_motion": "O 95%"}, {"frequency_cm-1": 327, "symmetry": "A", "area_percent_of_strongest": 5, "kinetic_energy_and_motion": "O 96%"}, {"frequency_cm-1": 337, "symmetry": "E", "area_percent_of_strongest": 7, "kinetic_energy_and_motion": "O 80%"}, {"frequency_cm-1": 406, "symmetry": "E", "area_percent_of_strongest": 16, "kinetic_energy_and_motion": "O 97%"}, {"frequency_cm-1": 423, "symmetry": "A", "area_percent_of_strongest": 7, "kinetic_energy_and_motion": "O 98%"}, {"frequency_cm-1": 487, "symmetry": "E", "area_percent_of_strongest": 13, "kinetic_energy_and_motion": "O 98%; stretches Bi–O and Y–O"}, {"frequency_cm-1": 514, "symmetry": "A", "area_percent_of_strongest": 11, "kinetic_energy_and_motion": "O 97%; stretches Bi–O and Y–O"}, {"frequency_cm-1": 531, "symmetry": "E", "area_percent_of_strongest": 5, "kinetic_energy_and_motion": "O 97%; stretches Bi–O and Y–O"}, {"frequency_cm-1": 642, "symmetry": "A", "area_percent_of_strongest": 100, "kinetic_energy_and_motion": "O 100%; stretches Bi–O and Y–O"}], "optical_modes_by_where_symmetry_allows_them": {"Raman and infrared": "9A + 9E"}, "mean_electronic_permittivity": 4.14}, "ground_state": {"method": "r²SCAN", "program": "dft", "energy_above_hull_meV_per_atom": 0, "magnetic_order": "none"}, "notes_on_the_results": {"notes": ["In the vibration at 642 cm⁻¹, with the largest move of an atom taken as 0.1 Å, the first-order changes of length include +0.08 to +0.10 Å for Bi–O (2.10 to 2.14 Å long, and changing most at 2.14), −0.09 to −0.07 Å for Y–O (2.20 to 2.32 Å long, and changing most at 2.20) and −0.03 to +0.01 Å for Ca–O (2.32 to 2.48 Å long, and changing most at 2.35).", "For the three strongest lines, the sites with at least 15% of the kinetic energy are: O2 (59%) and O1 (41%) in the A line at 642 cm⁻¹; O2 (71%) and O1 (26%) in the E line at 406 cm⁻¹; O2 (62%) and O1 (36%) in the E line at 487 cm⁻¹. An element's sites are numbered in the structure's order.", "With a least direct gap of only 2.97 eV in r²SCAN, the Raman strengths are rough, and in our test a gap of 1.2 eV gave ZnO the wrong strongest line. They grow fast as a gap narrows, so any error in the gap shows in them, and a laser of 2.33 eV that is near the real gap, or above it, gives other strengths, by resonance.", "Polar modes are given at their transverse frequencies, with only the Raman area that is scattered within about 15 cm⁻¹ of those. Their longitudinal and oblique waves scatter at other frequencies, up to 649 cm⁻¹, and are left out of the lines, the total and the shares."]}, "run_times": {"this_property": ["r²SCAN DFPT Γ-point phonons, permittivity and Born charges with their ground state (10 atoms, 5×5×5 k-mesh, further k-points of its own for the field's response): 24 s on 16 vCPUs (AMD EPYC).", "r²SCAN DFPT Raman tensors and χ⁽²⁾ with their ground state (10 atoms, 4×4×4 k-mesh, 5×5×5 k-mesh for the density and further k-points of its own for the field's response): 43 s on 16 vCPUs (AMD EPYC).", "Together these used 18 vCPU-minutes."]}}